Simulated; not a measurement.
{"formula": "LiBi4Nb3O14", "space_group": "C2/c", "property": "Bader charges", "method": {"name": "r²SCAN, with Bader's analysis of the density", "program": "our DFT code", "known_error": "In our tests on over 100 crystals, our DFT code's and VASP's mean charges of an element differed by 0.01 e in the median, and by about 0.3 e at most, in perchlorates, where our DFT code's match a calculation with all the electrons."}, "notes": ["Sites are numbered by element in the order of the structure's list, and are given only where an element's atoms differ by 0.05 e or more.", "A Bader charge is not an oxidation state: in a salt it's usually smaller, and in an alloy it also counts how the atoms share the space.", "Our own script averages the atoms' charges, and gives any maximum of the density on a bond between two like atoms of a non-metal or metalloid to those atoms.", "The values leave out spin–orbit coupling.", "The remaining notes are on the crystal's structure and ground state.", "With spin–orbit coupling a gap in r²SCAN is usually too narrow, so it needn't be nearer the real one than the gap without."], "caution": "The crystal's structure or ground state is in some doubt; see the notes after the results.", "values": {"mean_charges_e": {"Li": 0.91, "Bi": 2.0, "Nb": 2.87, "O": -1.25}, "charges_of_unlike_sites_e": {"O1": -1.26, "O2": -1.28, "O3": -1.27, "O4": -1.22, "O5": -1.28, "O6": -1.21, "O7": -1.22}, "mean_basin_volumes_Å3": {"Li": 3.4, "Bi": 18.1, "Nb": 9.1, "O": 14.1}}, "structure": {"cell": {"a": 13.081, "b": 7.699, "c": 12.184, "beta": 101.71}, "sites": [["Li", "4e", 0, 0.0295, 0.25], ["Bi", "8f", 0.1162, 0.108, 0.0071], ["Bi", "8f", 0.1167, 0.3591, 0.4787], ["Nb", "4e", 0, 0.63, 0.25], ["Nb", "8f", 0.2481, 0.1251, 0.7598], ["O", "8f", 0.0033, 0.3554, 0.9148], ["O", "8f", 0.0174, 0.0911, 0.4105], ["O", "8f", 0.1075, 0.167, 0.7799], ["O", "8f", 0.1114, 0.4665, 0.2707], ["O", "8f", 0.2018, 0.147, 0.5874], ["O", "8f", 0.2036, 0.1463, 0.2173], ["O", "8f", 0.2091, 0.4468, 0.0885]], "relaxed_in": "r²SCAN", "starting_structure": "a measured one from the Crystallography Open Database"}, "ground_state": {"method": "r²SCAN", "program": "our DFT code", "energy_above_hull_meV_per_atom": 0, "magnetic_order": "none"}, "notes_on_the_results": {"notes": ["The remaining notes are on the crystal's structure and ground state.", "The ground state's band edges weren't searched for again with spin–orbit coupling, so its gap with that may be too wide.", "Without spin–orbit coupling, a wide gap in r²SCAN of an oxide of Bi is typically within about 10% of the measured edge of absorption."]}, "run_times": {"this_property": ["Our DFT code, r²SCAN single point with Bader charges (44 atoms, 64 k-points): 38 s on 16 vCPUs (AMD EPYC)."]}}